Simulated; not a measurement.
{"fragment": "CHNH2", "formula": "CH3N", "face": "RuAl(100)", "about": "Part of a network of reactions for the thermal atomic layer deposition of RuAl on itself. The slab was cut from the crystal at rev-vdW-DF2's lattice (a = 2.993 Å), and is 8.8 Å thick, with its lowest 57% of atoms held and Al outermost. In rev-vdW-DF2 it had the lowest surface energy of 8 endings of 5 low-index faces that aren't polar, each in its smallest cell, at chemical potentials midway between those of the film's equilibria with its two neighbouring solids. In rev-vdW-DF2's tests of this slab with Cl, CO and an adatom, a finer k-mesh than the energies' moved an energy of adsorption by up to 0.02 eV (0.9%), a wider cell (where the site was the same) by 0.02 eV (0.9%), and more held layers by 0.02 eV (1.2%), where the percentages are of those energies' mean size.", "method": "Plane-wave PAW DFT. rev-vdW-DF2 made the structures and vibrations, from starts that learned potentials proposed, and r²SCAN+rVV10, optB88-vdW and RPBE are single points on those structures. optB88-vdW is close kin to rev-vdW-DF2, so their agreement shows little, and RPBE has no dispersion, so it binds large fragments too weakly. A star marks what is adsorbed. Each fragment is alone in its cell on a clean face, where a film that grows is crowded and rough. Energies are electronic, with no zero-point energy unless they say so. The slab is Al48Ru36, with its lowest 48 atoms held, in a cell of 1.07 nm² by 25 Å, with a dipole correction. Its k-mesh is 2×2 shifted for structures and 3×3 for energies, which are extrapolated from a Gaussian smearing of 0.2 eV. Each energy had a search for lower electronic states. rev-vdW-DF2's also tested for a magnet, and the other methods have spin only where it found one. Free molecules and solids were relaxed in rev-vdW-DF2 too, in cells and meshes of their own, and each method has one cutoff for them and the slab. Atoms count as bonded within 1.22 times the sum of their covalent radii plus 0.1 Å, and hollows of different stacking aren't told apart. Wavenumbers are with the slab held still, so by the reduced mass the stretch of a bond to one of its atoms is too low, by up to about half where that atom is much the lighter.", "search": "The learned potential PET-MAD relaxed 40 starts, which were made by docking it at random sites. It then tried 16 changes to the lowest. Another learned potential relaxed 96 more starts. DFT relaxed 2 of the proposed structures.", "known_errors": ["Against 9 binding energies of H, O and small molecules on Ru, Rh and Ir, derived from measurements, the mean absolute error was 0.33 eV (29% of the mean size) in rev-vdW-DF2, 0.49 (43%) in r²SCAN+rVV10, 0.33 (29%) in optB88-vdW and 0.29 (25%) in RPBE. In rev-vdW-DF2, all of them were too strong. RPBE's error is mostly that of NH₃ and two alkanes, which it binds too weakly or not at all. In rev-vdW-DF2, 7 differences between them of over 0.2 eV (0.61 on average) were 25% off, and 100% had the right sign. So rev-vdW-DF2 missed our pass mark (0.2 eV and 25%, with differences under 50% off and 85% right in sign). Trends between faces are barely tested. No measured case had a halogen, a precursor or a large ligand, or was on Mo or a compound.", "A random 75 early fragments were searched again, about three times as hard and from another seed. In rev-vdW-DF2 that found a state over 0.1 eV lower (3% of a mean formation energy) in 6 of them, by at most 0.8 eV. The larger ones among them had had about 50 to 65 starts on PET-MAD, where later ones have 112."], "formation_energy_eV": {"reaction": "CH4(g) + NH3(g) → CHNH2* + 2 H2(g)", "rev-vdW-DF2": 1.47, "r²SCAN+rVV10": 1.64, "optB88-vdW": 1.45, "RPBE": 2.22, "range": "0.77 eV, 45% of their mean size (0.19 eV without RPBE)", "signs": "agree"}, "in_rev-vdW-DF2": {"bonded": "C to 2 Al and 1 Ru; N to 1 Al", "bonds_to_the_slab_Å": {"C1–Al(s)": [1.95, 2.52], "C1–Ru(s)": [2.44], "N3–Al(s)": [2.0]}, "own_bonds_Å": {"C1–H2": 1.11, "C1–N3": 1.51, "N3–H4": 1.03, "N3–H5": 1.03}, "bader_charge_e": -1.26, "bader_charges_e": {"C1": -0.7, "H2": -0.07, "N3": -1.2, "H4": 0.34, "H5": 0.36}, "work_function_eV": {"clean": 3.36, "with_it": 3.0}, "d_band_centre_of_the_bonded_atoms_when_clean_eV": -1.24, "largest_move_of_a_slab_atom_Å": 0.16, "poses_and_their_eV_above_it_on_the_structures_mesh": [["C to 2 Al and 1 Ru; N to 1 Al", 0.0], ["C to 2 Al; N to 1 Al", 0.05]], "structure_Å": "C1 0.00 0.00 1.24; H2 -0.88 0.07 1.91; N3 1.18 0.71 1.88; H4 0.93 1.60 2.32; H5 1.63 0.12 2.59; Ru(s) -0.13 0.56 -1.14; Al(s) 2.01 1.00 0.09; Al(s) 0.31 -1.58 0.13"}, "run_times": ["a search for a fragment's poses with the learned potential PET-MAD (89 atoms): 173 s on 16 vCPUs (AMD EPYC).", "relaxations with a learned potential, and not DFT (89 atoms): 12 s on one shared H100.", "rev-vdW-DF2 relaxation of a slab, 3 runs (84 to 89 atoms): 28 to 92 s each on 16 vCPUs (AMD EPYC).", "rev-vdW-DF2 single point on a slab, with a search for lower electronic states, 4 runs (84 to 89 atoms): 19 to 304 s each on 16 vCPUs (AMD EPYC).", "r²SCAN+rVV10 single point on a slab, with a search for lower electronic states, 2 runs (84 to 89 atoms): 89 to 129 s each on 16 vCPUs (AMD EPYC).", "optB88-vdW single point on a slab, with a search for lower electronic states, 2 runs (84 to 89 atoms): 42 to 57 s each on 16 vCPUs (AMD EPYC).", "RPBE single point on a slab, with a search for lower electronic states, 2 runs (84 to 89 atoms): 21 to 44 s each on 16 vCPUs (AMD EPYC).", "rev-vdW-DF2 force constants of an adsorbate by finite differences in the DFT code (89 atoms): 461 s on 16 vCPUs (AMD EPYC)."]}